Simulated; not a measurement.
{"formula": "MnRhZn2", "space_group": "Fm-3m", "property": "orbital make-up of the electronic states", "method": {"name": "r²SCAN, with Löwdin's projections of the states", "program": "our DFT code", "known_error": "In our tests on 61 crystals, our DFT code and VASP agreed within 0.05 eV on a centre and 1 point on a share nine times in ten, but another choice of orbitals often changes a share by 10 to 60% of itself, and typically moves a centre by 0.1 eV, or by 0.3 for an early metal's d and 0.7 for a metal's p."}, "notes": ["Our DFT code projects the states on free atoms' orbitals, made orthogonal by Löwdin's method, and our own script averages over energy, so counts and shares are approximate.", "A shell's centre is the mean energy of the middle 80% of its filled states, over all its element's atoms, and its marks are the means around their 10% and 90% points. Its count includes its share of the bonds, so a formally empty shell has one too.", "In our tests against measurement (in arXiv:1505.05245 and arXiv:2007.11150), r²SCAN put the d states of Zn and Cd 1.6 to 3.2 eV too high.", "Energies are from the Fermi level, and states are counted down to −12 eV, or −17 for Zn 3d. A shell may have gaps between its marks, so its centre is a mean and needn't be a level. Weight in a distant band can pull a mark far out, and the centre too.", "Densities of states are of both spins, and are converged to about 5%, except beside narrow peaks and in dips. Those at the Fermi level are averaged over about 0.1 eV, so beside a steep edge they take in its tail.", "The remaining notes are on the crystal's structure and ground state.", "r²SCAN can give a metal moments that are too large, or that the real one lacks, and can choose the wrong order."], "caution": "Some of these results are doubtful; see the notes after them.", "values": {"filled_shells": {"Mn 3d": {"electrons_per_atom": 5.7, "centre_eV": -3.29, "lower_mark_eV": -5.2, "upper_mark_eV": -1.5}, "Rh 4d": {"electrons_per_atom": 8.8, "centre_eV": -2.53, "lower_mark_eV": -5.0, "upper_mark_eV": -1.3}, "Zn 3d": {"electrons_per_atom": 10.0, "centre_eV": -7.48, "lower_mark_eV": -7.8, "upper_mark_eV": -6.8}}, "states_at_the_fermi_level_per_eV_per_atom": 0.28, "mean_states_per_eV_per_atom_in_ranges_from_the_fermi_level": {"−1.5 to 0 eV": 0.44, "−0.3 to 0 eV": 0.3, "0 to 0.3 eV": 0.25, "0 to 1.5 eV": 0.56}, "shares_at_the_fermi_level_percent": {"Rh 4d": 30, "Mn 3d": 28, "Zn 3d": 1, "the rest": 41}, "states_at_the_fermi_level_per_eV_per_atom_of_its_element": {"Mn 3d": 0.31, "Rh 4d": 0.33, "Zn 3d": 0.007}}, "structure": {"cell": {"a": 6.016}, "sites": [["Mn", "4a", 0, 0, 0], ["Rh", "4b", 0.5, 0.5, 0.5], ["Zn", "8c", 0.25, 0.25, 0.25]], "relaxed_in": "r²SCAN", "starting_structure": "a calculated one from the Open Quantum Materials Database"}, "ground_state": {"method": "r²SCAN", "program": "our DFT code", "energy_above_hull_meV_per_atom": 0, "magnetic_order": "antiferromagnetic"}, "notes_on_the_results": {"notes": ["Within 1.5 eV of the Fermi level the density of states, per eV and atom and averaged over about 0.1 eV, is highest (0.98) at the lower end of that range. Within 1.5 eV of the Fermi level it is lowest (0.23) at +0.20 eV.", "The rest of the states lies in shells that aren't named, such as most elements' outer s, or in no orbital, as between the atoms. At the Fermi level it is so large that the named shells are a poor description. Most metals' empty p shells aren't projected on, so their neighbours' counts and shares take in part of that weight.", "The remaining notes are on the crystal's structure and ground state.", "In its magnetic order, a distortion strains the crystal by up to 0.3%, which is averaged out in the structure that is given."]}, "run_times": {"this_property": ["Our DFT code, r²SCAN single point with density of states (8 atoms, 10×10×10 k-mesh, 18×18×18 k-mesh for the density of states, spin-polarised): 48 s on 16 vCPUs (AMD EPYC)."]}}